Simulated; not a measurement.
{"formula": "CaAgGaF6", "space_group": "P-31c", "property": "Seebeck coefficient against doping and temperature", "of": {"carriers": "electrons"}, "method": {"name": "Boltzmann equation at a constant relaxation time, on HSE06's bands with spin–orbit coupling, as our own script fitted them to its levels and r²SCAN's", "program": "The DFT code and BoltzTraP2 26.3.1", "known_error": "In our only tests with gaps over 1 eV in r²SCAN, on three oxides and TiCoSb, whose gaps reach 2.2 eV, it fell short of all 14 measured coefficients, typically by a third. Our checks add no k-points between the lines that a note describes, so a value can occasionally be off by several times what they show, above all where many bands cross near an edge, as in a supercell."}, "notes": ["Each mass is that of one parabolic band with as many electrons and the same conductivity or Seebeck coefficient.", "The values without an axis are for grains of all orientations side by side.", "While one sign of carrier conducts, the coefficient depends on how the relaxation time changes with energy, and not on its length. The second set of values has scattering in proportion to the density of states, which in doped crystals missed measurements by more, nearly always falling short, and sometimes had the wrong sign.", "The highest power factor is sought among the dopings of 10¹⁷ to 10²¹ per cm³ that give the coefficient the carriers' own sign, and leave the Fermi level within 0.5 eV of the gap.", "Doping only moves the Fermi level in the static crystal's bands, which is crude at 10²¹ per cm³. Phonon drag and polarons are left out, and whether the crystal can be so doped or so heated isn't calculated.", "The remaining notes are on the crystal's structure and ground state.", "r²SCAN puts Cu's and Ag's filled d levels too high, so such a compound's gap is typically 1 to 2 eV too narrow, and can close."], "structure": {"cell": {"a": 5.67, "c": 9.343}, "sites": [["Ag", "2b", 0, 0, 0], ["Ca", "2c", "1/3", "2/3", 0.25], ["Ga", "2d", "2/3", "1/3", 0.25], ["F", "12i", 0.048, 0.3937, 0.6379]], "relaxed_in": "r²SCAN", "starting_structure": "a calculated one from the Alexandria database"}, "values": {"net_doping_per_cm3": [1e+18, 1e+19, 1e+20, 1e+21], "seebeck_coefficient_microvolt_per_K": {"300 K": [-417, -225, -75, null], "600 K": [-507, -311, -133, null], "900 K": [-560, -362, -176, null]}, "seebeck_coefficient_with_scattering_by_density_of_states_microvolt_per_K": {"300 K": [-373, -184, null, null], "600 K": [-461, -266, null, null], "900 K": [-513, -316, -136, null]}, "seebeck_coefficient_by_axis_microvolt_per_K": {"a": {"300 K": [-417, -225, -75, null], "600 K": [-507, -311, -133, null], "900 K": [-560, -362, -176, null]}, "c": {"300 K": [-416, null, null, null], "600 K": [null, null, -133, null], "900 K": [-560, -363, -177, null]}}, "conductivity_over_relaxation_time_1e18_per_ohm_m_s": {"300 K": [0.051, 0.51, 4.9, null], "600 K": [0.05, 0.5, 4.9, null], "900 K": [0.049, 0.49, 4.8, null]}, "conductivity_over_relaxation_time_by_axis_1e18_per_ohm_m_s": {"a": {"300 K": [0.051, 0.51, 5.0, null], "600 K": [0.05, 0.5, 4.9, null], "900 K": [0.05, 0.49, 4.9, null]}, "c": {"300 K": [0.05, null, 4.8, null], "600 K": [null, null, 4.8, null], "900 K": [0.048, 0.48, 4.7, null]}}, "fermi_level_above_the_conduction_band_bottom_eV": {"300 K": [-0.06, 0.01, 0.14, null], "600 K": [-0.17, -0.05, 0.12, null], "900 K": [-0.31, -0.13, 0.09, null]}, "conductivity_mass_in_electron_masses": {"300 K": [0.56, 0.56, 0.57, null], "600 K": [0.57, 0.57, 0.58, null], "900 K": [0.57, 0.58, 0.58, null]}, "seebeck_mass_in_electron_masses": {"300 K": [0.55, 0.55, 0.55, null], "600 K": [0.55, 0.55, 0.56, null], "900 K": [0.56, 0.56, 0.56, null]}, "highest_power_factor_over_relaxation_time_1e10_W_per_m_K2_s": {"300 K": 3.1, "600 K": 8.7, "900 K": null}, "doping_at_that_power_factor_per_cm3": {"300 K": 4e+19, "600 K": 1e+20, "900 K": null}, "seebeck_coefficient_at_that_power_factor_microvolt_per_K": {"300 K": -132, "600 K": -131, "900 K": null}, "gap_of_these_bands_eV": 4.53}, "ground_state": {"method": "r²SCAN", "program": "dft", "energy_above_hull_meV_per_atom": 54, "magnetic_order": "none"}, "notes_on_the_results": {"notes": ["The bands are r²SCAN's, corrected by a fit to HSE06's own levels at 36 k-points. Near the edges the fit misses a point that is left out of it by about 1 meV, on average.", "The bands have a gap of 4.53 eV, against a gap of 2.96 eV in r²SCAN with spin–orbit coupling.", "Within 0.3 eV of their bottom, the conduction bands have minima at Γ (one valley).", "The sums count the calculated bands' states within 1.2 eV of the band edges, with BoltzTraP2's limit on the Fermi function's argument (fd._FD_XMAX) set to 60. For the second set, our script finds the mean squared velocity at each energy in bins of 0.005 meV, on up to eight randomly shifted k-meshes.", "BoltzTraP2 interpolated the bands from 150 k-points that symmetry leaves distinct, and misses further points near the edges by about 2 meV. The crystal's lattice planes lie up to 9.3 Å apart, so each k-point near a band edge was put on a line of 16 across the zone, at right angles to those planes. As a check, the sums were repeated with lines of half as many, and with a Fourier series that is smoother from one line to the next, each time with other random shifts. That changes the given tables of Seebeck coefficients and conductivities by 5% or less, with a coefficient's size taken as at least 86 μV/K and at most 500. Any that it changes by over 5%, or doesn't give, is null, as is an axis's coefficient wherever its conductivity is. So is any mass or power factor that rests on one, or itself changes by over 10%, or whose best doping isn't settled.", "A Seebeck coefficient is also null where the Fermi level would lie over 0.5 eV beyond the gap, which wasn't calculated."]}, "run_times": {"this_property": ["r²SCAN+SOC single point with band energies, 3 runs (18 atoms, 48 k-points): from 21 s (bands at 28 k-points) to 32 s (bands at 48 k-points) on 16 vCPUs (Intel Xeon), summing to 74 s.", "Gaussian-process model of a hybrid's correction to the bands, 3 runs: 1 s each on 4 vCPUs (Intel Xeon), summing to 3 s.", "HSE06+SOC single point with band energies, 3 runs (18 atoms, 18 k-points, light settings): from 1.9 min to 2.8 min (both of those: bands at 9 k-points) on 32 vCPUs (Intel Xeon), summing to 6.9 min.", "r²SCAN+SOC single point with band energies, 2 runs (18 atoms, 48 k-points, bands at 56 k-points): 68 to 98 s each on 16 vCPUs (Intel Xeon).", "BoltzTraP2, band interpolation and Boltzmann transport, 3 runs (18 atoms, 12 bands): from 24 s (150 irreducible k-points) to 27 s (78 irreducible k-points) on 4 vCPUs (Intel Xeon), summing to 76 s.", "BoltzTraP2, band interpolation and search for valleys (18 atoms, 12 bands, 44 irreducible k-points): 3 s on 4 vCPUs (Intel Xeon).", "Together these used 4.8 vCPU-hours."]}}